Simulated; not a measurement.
{"formula": "Na2Nb4O7(SeO3)4", "space_group": "P-1", "property": "orbital make-up of the electronic states", "method": {"name": "r²SCAN, with Löwdin's projections of the states", "program": "our DFT code", "known_error": "In our tests on 61 crystals, our DFT code and VASP agreed within 0.05 eV on a centre and 1 point on a share nine times in ten, but another choice of orbitals often changes a share by 10 to 60% of itself, and typically moves a centre by 0.1 eV, or by 0.3 for an early metal's d and 0.7 for a metal's p."}, "notes": ["Our DFT code projects the states on free atoms' orbitals, made orthogonal by Löwdin's method, and our own script averages over energy, so counts and shares are approximate.", "A shell's centre is the mean energy of the middle 80% of its filled states, over all its element's atoms, and its marks are the means around their 10% and 90% points. Its count includes its share of the bonds, so a formally empty shell has one too.", "What a shell has below the lowest energy that is counted, as in the 2s bands of N, O and F, is left out, so its count can be short.", "Energies are from the valence-band top, and states are counted down to −12 eV. A shell may have gaps between its marks, so its centre is a mean and needn't be a level. Weight in a distant band can pull a mark far out, and the centre too.", "The shares of the highest filled and the lowest empty state are means over any states that are degenerate with them. Those within 0.3 eV can differ, since a flatter band nearby can outweigh that state.", "The rest of the states lies in shells that aren't named, such as most elements' outer s, or in no orbital, as between the atoms. Most metals' empty p shells aren't projected on, so their neighbours' counts and shares take in part of that weight.", "These states are calculated without spin–orbit coupling, which would split Se 4p.", "The remaining notes are on the crystal's structure and ground state.", "The gap in r²SCAN is typically 20 to 30% too narrow, by our tests."], "values": {"filled_shells": {"Nb 4d": {"electrons_per_atom": 2.5, "centre_eV": -3.7, "lower_mark_eV": -6.0, "upper_mark_eV": -1.9}, "Se 4p": {"electrons_per_atom": 2.1, "centre_eV": -4.84, "lower_mark_eV": -6.4, "upper_mark_eV": -1.2}, "O 2p": {"electrons_per_atom": 4.9, "centre_eV": -2.53, "lower_mark_eV": -5.6, "upper_mark_eV": -0.7}}, "shares_within_0.3_eV_of_the_valence_band_top_percent": {"O 2p": 84, "Se 4p": 7, "the rest": 8}, "shares_within_0.3_eV_of_the_conduction_band_bottom_percent": {"Nb 4d": 79, "O 2p": 12, "Se 4p": 5, "the rest": 5}, "shares_of_the_highest_filled_state_percent": {"O 2p": 85, "Se 4p": 7, "the rest": 8}, "shares_of_the_lowest_empty_state_percent": {"Nb 4d": 79, "O 2p": 9, "Se 4p": 6, "the rest": 7}}, "structure": {"cell": {"a": 3.944, "b": 10.198, "c": 10.942, "alpha": 106.09, "beta": 90.04, "gamma": 97.76}, "sites": [["Na", "2i", 0.2726, 0.4367, 0.3612], ["Nb", "2i", 0.0688, 0.054, 0.1816], ["Nb", "2i", 0.1613, 0.3137, 0.7956], ["Se", "2i", 0.157, 0.6758, 0.9159], ["Se", "2i", 0.216, 0.7821, 0.5141], ["O", "1a", 0, 0, 0], ["O", "2i", 0.042, 0.1282, 0.7997], ["O", "2i", 0.0646, 0.1501, 0.3738], ["O", "2i", 0.1042, 0.262, 0.1714], ["O", "2i", 0.101, 0.276, 0.6095], ["O", "2i", 0.1442, 0.3781, 0.9882], ["O", "2i", 0.189, 0.5256, 0.8029], ["O", "2i", 0.259, 0.6336, 0.542], ["O", "2i", 0.3781, 0.6746, 0.206], ["O", "2i", 0.4683, 0.9276, 0.8072]], "relaxed_in": "r²SCAN", "starting_structure": "a calculated one from the Materials Project"}, "ground_state": {"method": "r²SCAN", "program": "our DFT code", "energy_above_hull_meV_per_atom": 0, "magnetic_order": "none"}, "run_times": {"this_property": ["Our DFT code, r²SCAN single point with density of states (29 atoms, 63 k-points, 504-point k-mesh for the density of states): 97 s on 16 vCPUs (AMD EPYC)."]}}